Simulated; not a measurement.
{"formula": "AgSn", "space_group": "P2_1/m", "property": "orbital make-up of the electronic states", "method": {"name": "r²SCAN, with Löwdin's projections of the states", "program": "our DFT code", "known_error": "In our tests on 61 crystals, our DFT code and VASP agreed within 0.05 eV on a centre and 1 point on a share nine times in ten, but another choice of orbitals often changes a share by 10 to 60% of itself, and typically moves a centre by 0.1 eV, or by 0.3 for an early metal's d and 0.7 for a metal's p."}, "notes": ["Our DFT code projects the states on free atoms' orbitals, made orthogonal by Löwdin's method, and our own script averages over energy, so counts and shares are approximate.", "A shell's centre is the mean energy of the middle 80% of its filled states, over all its element's atoms, and its marks are the means around their 10% and 90% points. Its count includes its share of the bonds, so a formally empty shell has one too.", "Energies are from the Fermi level, and states are counted down to −12 eV, or −17 for Sn 5s and Sn 5p. A shell may have gaps between its marks, so its centre is a mean and needn't be a level. Weight in a distant band can pull a mark far out, and the centre too.", "Densities of states are of both spins, and are converged to about 5%, except beside narrow peaks and in dips. Those at the Fermi level are averaged over about 0.1 eV, so beside a steep edge they take in its tail.", "The rest of the states lies in shells that aren't named, such as most elements' outer s, or in no orbital, as between the atoms. Most metals' empty p shells aren't projected on, so their neighbours' counts and shares take in part of that weight.", "These states are calculated without spin–orbit coupling, which would split Sn 5p.", "The remaining notes are on the crystal's structure and ground state.", "r²SCAN puts grey tin, the reference for Sn, about 0.1 eV per atom too far below white tin, the metal (against the real difference in Mehl et al., arXiv:2010.07168). So a metal's formation energy can be about 0.1 eV too high for each Sn atom, as our fit to measured intermetallics also finds, with a wide scatter. That changes its energy above the hull only where elemental Sn is a competing phase."], "caution": "The crystal's structure or ground state is in some doubt; see the notes after the results.", "values": {"filled_shells": {"Ag 4d": {"electrons_per_atom": 9.8, "centre_eV": -5.15, "lower_mark_eV": -6.0, "upper_mark_eV": -4.0}, "Sn 5s": {"electrons_per_atom": 1.7, "centre_eV": -6.95, "lower_mark_eV": -9.8, "upper_mark_eV": -1.9}, "Sn 5p": {"electrons_per_atom": 2.7, "centre_eV": -3.17, "lower_mark_eV": -7.3, "upper_mark_eV": -0.6}}, "states_at_the_fermi_level_per_eV_per_atom": 0.36, "mean_states_per_eV_per_atom_in_ranges_from_the_fermi_level": {"−1.5 to 0 eV": 0.38, "−0.3 to 0 eV": 0.36, "0 to 0.3 eV": 0.36, "0 to 1.5 eV": 0.35}, "shares_at_the_fermi_level_percent": {"Sn 5p": 67, "Sn 5s": 10, "Ag 4d": 8, "the rest": 15}, "states_at_the_fermi_level_per_eV_per_atom_of_its_element": {"Ag 4d": 0.059, "Sn 5s": 0.074, "Sn 5p": 0.48}}, "structure": {"cell": {"a": 4.752, "b": 3.288, "c": 5.979, "beta": 109.86}, "sites": [["Ag", "2e", 0.1951, 0.25, 0.1887], ["Sn", "2e", 0.2655, 0.25, 0.7069]], "relaxed_in": "r²SCAN", "starting_structure": "a calculated one from the Alexandria database"}, "ground_state": {"method": "r²SCAN", "program": "our DFT code", "energy_above_hull_meV_per_atom": 115, "magnetic_order": "none"}, "notes_on_the_results": {"notes": ["Within 1.5 eV of the Fermi level the density of states, per eV and atom and averaged over about 0.1 eV, is highest (0.44) at −1.45 eV. Within 1.5 eV of the Fermi level it is lowest (0.33) at +0.95 eV.", "The remaining notes are on the crystal's structure and ground state.", "Another structure of this formula, one built by analogy with a form of AuSn, in space group P6_3/mmc, lies 16 meV per atom below the crystal."]}, "run_times": {"this_property": ["Our DFT code, r²SCAN single point with density of states (4 atoms, 616 k-points, 3,600-point k-mesh for the density of states): 21 s on 16 vCPUs (Intel Xeon)."]}}